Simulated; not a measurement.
{"stack_from_the_bottom_up": "Si-terminated CoSi2(111) | about 7.5 H atoms per nm² | Si-terminated CoSi2(111)", "subject": "The electrical resistance and the adhesion of a join that holds foreign atoms, such as an etch, a precursor or the air leaves, as at the floor of a via in a chip's wiring.", "series": ["Conductors on both sides of about 7.5 H atoms per nm² (what changes is the conductor)", "About 7.5 foreign atoms per nm² between two crystals of Si-terminated CoSi2(111) (what changes is their element)"], "method": {"structure": "Plane-wave PAW r²SCAN in our DFT code, at 0 K, with a smooth cutoff centred on 510 eV and no spin–orbit coupling. The slab has 122 atoms and 61 Å², with vacuum beyond it and a dipole correction. Its crystals share one plane lattice, at which each bulk was relaxed along the normal. Each lead's outer planes keep that bulk's spacing, and the upper ones move as one block. The rest was relaxed with 14 k-points in the plane and 0.2 eV of Gaussian smearing, without spin.", "search": "The learned potentials PET-MAD-XS and PET-MAD proposed forms, in 990 relaxations and short anneals. Those varied each crystal's translation and twin, the foreign atoms' places, those of a compound's unlike atoms, and the number of each lead's atoms at its face (by whole formula units), which come from or go to its bulk. 2 of 4 independent searches ended within 0.01 J/m² of PET-MAD's lowest. r²SCAN relaxed 12 forms, and the lowest that kept both leads' crystals whole is given, whose start PET-MAD had put 0.05 J/m² over its own. The faces, their orientation and the repeat were chosen, and the foreign atoms were kept at the join and from forming a gas's molecules, so their loss wasn't tried.", "resistance": "Landauer transmission at zero bias between two semi-infinite perfect crystals, from plane-wave PAW DFT in our DFT code, in r²SCAN, PBEsol and LAK (the meta-GGA of Lebeda, Aschebrock and Kümmel), all on one structure. The junction's potential comes from a slab of 212 atoms, with about 15 Å or more of each crystal, k-points that span 38 Å or more, a Gaussian smearing of 0.1 eV and no search for lower electronic states. Each crystal's potential comes from a bulk run of its own. The plane waves fade out smoothly around 510 eV in r²SCAN, 480 eV in PBEsol and 570 eV in LAK. The conductance per area, G, is averaged over the electrons' energies at 300 K, with the atoms at rest, and is summed over 82 inequivalent k-points in r²SCAN, on a fixed mesh of 16×10. With G₁ and G₂ the perfect crystals' ballistic conductances, the specific resistance is 1/G − (1/G₁ + 1/G₂)/2, a formula that takes the arriving electrons' directions to be randomised. 1 fΩ m² is 10⁻¹⁵ Ω m².", "adhesion": "The work of separation is the least that was found for a cut at the join, with the foreign atoms free to take any place on either face, so a fast crack may need more. The leads' atoms only relax after each such move, though that can rebuild a face. None comes from or goes to the bulk on parting, so the faces keep any vacancies of the join. The potentials relaxed 994 partings, and r²SCAN their best 6. Those came from two independent searches, whose works agreed within 0.01 J/m². They tried other places for the foreign atoms only in cuts that ran among them or within about a plane of the nearest, though then from any depth, and only relaxed the other cuts. Each half keeps the stack's plane lattice, and was shaken and relaxed by r²SCAN, with no other search for reconstructions. The energies are single points with 28 k-points and 0.15 eV of smearing, extrapolated to none, each with a search for lower electronic states, which tries other magnetic orders in r²SCAN only. PBEsol and RPBE use r²SCAN's structures, scaled evenly to their own mean volume of the two leads."}, "checks_and_errors": {"resistance": "This method missed its lab check. On sharp joins of 27 pairs of elemental metals, the main method differed from the resistances measured in cold, mostly sputtered multilayers by a factor of 1.8 on average, with 16 too high, and several off by over threefold. A magnet counted by a quarter of the sum of its two spins' resistances. Without the 4 pairs that mix most in those samples the mean factor was 1.6. Where two pairs' measurements differ by over 75%, it ordered them rightly 83% of the time. Through a layer of h-BN it was many orders of magnitude under the one measurement, whose transferred sheet may not have been in clean contact. We found no usable measurement for a conducting liner, a residue or a compound's join. As a second code, SIESTA with TBtrans repeated 88 of our smaller junctions in PBEsol, on the same structures and by the same formula. Of those, 53 had a liner or residue, and 81 were drawn at random. It gave no result on 2 more. It hadn't finished 2 more. Our DFT code's whole resistance differed from SIESTA's by a median 1.9%, and by at most 17%.", "adhesion": "Works of adhesion missed our lab check, on 12 similar pairs, nearly all with Cu. Clean cells at 0 K differed from the measurements, most of which were made hot, by 99% of their size on average (10 too high).", "our_tests_of_these_stacks": "In 12 stacks, longer leads with refined k-points moved the resistance by under 4%, but by 9% through graphene. In eight, denser k-points moved the work by under 1%. The structure is far less sure. Nearly tied forms have differed twofold in resistance. In ten such joins a repeat of 1.6 to 2 times the area, with nearly the same amount, changed the resistance by a median 11% and by up to 33%. It changed the work by a median 11% and by up to 43%, except that the weakest join's doubled. Those changes include any misses of the searches. In 12 drawn at random, a search of twice the effort from another seed ended over 0.01 J/m² lower twice and higher twice, by up to 0.09 J/m² (about 4% of a typical work). ", "limits": "A join with foreign atoms is in the lowest form that was found with the conductors' faces free to rearrange, and not as a process would leave it. Leads of one conductor are aligned or twinned, so their clean join has no ordinary grain boundary and little or no resistance, whereas two conductors' has its own. The repeat is too small for wide islands. Semilocal functionals can make an oxide or a halide conduct too well."}, "layers_in_r²SCAN": {"lower CoSi2": {"crystal": "fluorite", "surface_cells": 5, "principal_strains_in_the_plane_percent": [0.0, 0.0], "strain_along_the_normal_percent": 0.0}, "H": {"atoms": {"H": 5}, "atoms_per_nm2": 8.2, "range_of_their_heights_A": 0.98}, "upper CoSi2": {"crystal": "fluorite", "surface_cells": 5, "principal_strains_in_the_plane_percent": [0.0, 0.0], "strain_along_the_normal_percent": 0.0, "least_angle_between_its_closest_rows_and_those_of_the_crystal_below_deg": 0, "orientation": "the lower lead's"}, "the_conductor's_atoms_at_the_join_beyond_two_perfect_faces": -3}, "resistance": {"by_method": {"r²SCAN": {"specific_resistance_fOhm_m2": 2.52, "conductance_per_fOhm_m2": 0.2683, "perfect_crystal's_ballistic_conductance_per_fOhm_m2": 0.828, "percent_of_channels_reflected": 67.6, "change_in_the_resistance_on_every_other_k_point_percent": -0.9}, "PBEsol": {"specific_resistance_fOhm_m2": 2.33, "conductance_per_fOhm_m2": 0.2835, "perfect_crystal's_ballistic_conductance_per_fOhm_m2": 0.836, "percent_of_channels_reflected": 66.1, "change_in_the_resistance_on_every_other_k_point_percent": -1.0}, "LAK": {"specific_resistance_fOhm_m2": 2.69, "conductance_per_fOhm_m2": 0.2561, "perfect_crystal's_ballistic_conductance_per_fOhm_m2": 0.821, "percent_of_channels_reflected": 68.8, "change_in_the_resistance_on_every_other_k_point_percent": -0.8}}, "range_across_methods_as_percent_of_their_mean": 14.1, "what_it_adds_to_a_via_of_10_by_10_nm_in_r²SCAN_ohm": 25.2}, "adhesion": {"the weakest cut": {"work_of_separation_J_m2": {"r²SCAN": 2.38, "PBEsol": 2.58, "RPBE": 1.75}, "H_atoms_on_each_half": {"lower": 3, "upper": 2}, "outer_layers_of_each_relaxed_half_ending_at_its_face": {"lower": "5 Si / 4 Co / 3 Si / 3 H", "upper": "5 Si / 5 Si / 5 Co / 5 Si / 2 H"}, "work_functions_of_the_parted_faces_in_r²SCAN_eV": {"lower half": 4.72, "upper half": 4.85}}}, "other_low_forms": [{"r²SCAN_energy_over_the_given_form_J_m2": 0.008, "the_conductor's_atoms_at_the_join_beyond_two_perfect_faces": 0, "r²SCAN_specific_resistance_fOhm_m2": 0.538}, {"r²SCAN_energy_over_the_given_form_J_m2": 0.011, "the_conductor's_atoms_at_the_join_beyond_two_perfect_faces": 0, "r²SCAN_specific_resistance_fOhm_m2": 0.517}], "with_copper_for_comparison": {"Cu(111) | about 7.5 H atoms per nm² | Cu(111)": {"specific_resistance_fOhm_m2": {"r²SCAN": 0.146, "PBEsol": 0.135, "LAK": 0.157}, "work_of_separation_J_m2": {"r²SCAN": 2.2, "PBEsol": 2.46, "RPBE": 1.49}}}, "bonds_and_charges_in_r²SCAN": {"H": {"its_atoms": {"H": {"atoms": 5, "mean_bader_charge_e": -0.44}}, "their_neighbours": {"H-H": {"shortest_A": 2.07}, "H-Si": {"shortest_A": 1.64, "within_1.7_A": {"for_each_atom": 0.6, "mean_A": 1.66}}, "H-Co": {"shortest_A": 1.59, "within_1.93_A": {"for_each_atom": 1.2, "mean_A": 1.62}}}, "the_leads'_atoms_within_its_range_of_heights": {"Si": {"atoms": 3, "mean_bader_charge_e": 0.48}}, "the_leads'_atoms_that_it_touches_beyond_that_range": {"Co": {"atoms": 6, "mean_bader_charge_e": -0.88}, "Si": {"atoms": 3, "mean_bader_charge_e": 0.93}}}, "the leads' deeper relaxed planes": {"lower CoSi2": {"Si": {"atoms": 13, "mean_bader_charge_e": 0.57}, "Co": {"atoms": 5, "mean_bader_charge_e": -1.19}}, "upper CoSi2": {"Si": {"atoms": 15, "mean_bader_charge_e": 0.57}, "Co": {"atoms": 5, "mean_bader_charge_e": -1.18}}}, "net_bader_charge_e_per_nm2": {"H": -3.6}}, "notes": ["From the bottom up, the repeat's layers of atoms around the H are 5 Si / 5 Co / 5 Si / 5 Si / 4 Co + 3 H + 3 Si / 2 H / 5 Co + 5 Si (over 0.7 Å) / 5 Si / 5 Si, with 0.8, 0.7, 1.5, 1.1, 0.9, 1.3, 1.1 and 1.5 Å between their mean heights. The plane there that the fewest bonds between the leads' atoms cross has 100% as many as in the lower crystal, counting a bond as fading from 2.37 to 2.65 Å."], "structure": {"about": "The relaxed slab. Its first 30 atoms and its next 30 are perfect crystal, which the lower and the upper lead continue.", "cell_A": [[6.5102, 0.0, 0.0], [-3.2551, 9.3966, 0.0], [0.0, 0.0, 37.0]], "atoms_A": [["Si", 2.17, 7.517, 11.103], ["Si", 5.425, 1.879, 11.103], ["Si", -1.085, 5.638, 11.103], ["Si", 2.17, 0.0, 11.103], ["Si", 2.17, 3.759, 11.103], ["Co", 1.085, 5.638, 10.336], ["Co", 4.34, 0.0, 10.336], ["Co", 4.34, 3.759, 10.336], ["Co", -2.17, 7.517, 10.336], ["Co", 1.085, 1.879, 10.336], ["Si", 3.255, 5.638, 9.569], ["Si", 0.0, 0.0, 9.569], ["Si", 0.0, 3.759, 9.569], ["Si", 0.0, 7.517, 9.569], ["Si", 3.255, 1.879, 9.569], ["Si", 4.34, 0.0, 8.034], ["Si", 4.34, 3.759, 8.034], ["Si", -2.17, 7.517, 8.034], ["Si", 1.085, 1.879, 8.034], ["Si", 1.085, 5.638, 8.034], ["Co", 0.0, 7.517, 7.267], ["Co", 3.255, 1.879, 7.267], ["Co", 3.255, 5.638, 7.267], ["Co", 0.0, 0.0, 7.267], ["Co", 0.0, 3.759, 7.267], ["Si", 2.17, 7.517, 6.5], ["Si", 5.425, 1.879, 6.5], ["Si", -1.085, 5.638, 6.5], ["Si", 2.17, 0.0, 6.5], ["Si", 2.17, 3.759, 6.5], ["Si", 3.169, 3.753, 24.587], ["Si", 3.169, 7.512, 24.587], ["Si", -0.087, 1.874, 24.587], ["Si", -0.087, 5.632, 24.587], ["Si", 3.169, -0.006, 24.587], ["Co", 0.998, 3.753, 25.355], ["Co", 0.998, 7.512, 25.355], ["Co", 4.254, 1.874, 25.355], ["Co", 4.254, 5.632, 25.355], ["Co", 0.998, -0.006, 25.355], ["Si", 2.084, 5.632, 26.122], ["Si", 5.339, -0.006, 26.122], ["Si", -1.172, 3.753, 26.122], ["Si", -1.172, 7.512, 26.122], ["Si", 2.084, 1.874, 26.122], ["Si", 4.254, 1.874, 27.656], ["Si", 4.254, 5.632, 27.656], ["Si", 0.998, -0.006, 27.656], ["Si", 0.998, 3.753, 27.656], ["Si", 0.998, 7.512, 27.656], ["Co", 2.084, 1.874, 28.423], ["Co", 2.084, 5.632, 28.423], ["Co", 5.339, -0.006, 28.423], ["Co", -1.172, 3.753, 28.423], ["Co", -1.172, 7.512, 28.423], ["Si", 3.169, 3.753, 29.191], ["Si", 3.169, 7.512, 29.191], ["Si", -0.087, 1.874, 29.191], ["Si", -0.087, 5.632, 29.191], ["Si", 3.169, -0.006, 29.191], ["Si", 1.151, 1.832, 17.028], ["Si", 1.427, 5.634, 17.011], ["Si", 4.406, 0.039, 17.028], ["Co", 3.319, 1.942, 16.512], ["Co", -3.191, 9.326, 16.512], ["Co", 0.099, 3.765, 16.561], ["Co", 0.1, 7.503, 16.56], ["Si", 5.492, 1.902, 15.689], ["Si", -0.942, 5.634, 15.74], ["Si", -1.018, 9.367, 15.69], ["Si", 2.159, 3.743, 15.606], ["Si", 2.16, 7.526, 15.605], ["Si", 3.207, 5.638, 14.089], ["Si", 0.008, 0.011, 14.142], ["Si", -0.023, 3.751, 14.181], ["Si", -0.023, 7.523, 14.181], ["Si", 3.263, 1.867, 14.142], ["Co", 2.162, 3.765, 13.416], ["Co", 2.162, 7.51, 13.415], ["Co", 5.437, 1.884, 13.416], ["Co", -1.138, 5.637, 13.497], ["Co", 2.183, -0.007, 13.417], ["Si", 4.344, 3.749, 12.618], ["Si", -2.165, 7.525, 12.617], ["Si", 1.1, 1.876, 12.63], ["Si", 1.042, 5.637, 12.622], ["Si", 4.354, 0.002, 12.629], ["Si", 1.027, 7.5, 18.666], ["Si", 4.279, 1.941, 18.594], ["Si", 4.234, 5.631, 18.546], ["Si", -2.23, 9.321, 18.593], ["Si", 1.027, 3.762, 18.666], ["Co", -1.129, 7.475, 19.173], ["Co", 2.11, 1.859, 19.125], ["Co", 2.124, 5.632, 19.206], ["Co", 5.365, 0.007, 19.124], ["Co", -1.129, 3.787, 19.172], ["Si", 3.19, -0.001, 20.016], ["Si", 3.205, 3.753, 20.005], ["Si", 3.205, 7.511, 20.005], ["Si", -0.064, 1.867, 20.016], ["Si", -0.065, 5.632, 20.058], ["Si", 2.097, 5.631, 21.547], ["Si", 5.351, -0.006, 21.51], ["Si", -1.162, 3.756, 21.527], ["Si", -1.162, 7.505, 21.527], ["Si", 2.096, 1.871, 21.511], ["Co", -0.081, 5.631, 22.298], ["Co", 3.177, -0.007, 22.266], ["Co", 3.176, 3.741, 22.272], ["Co", 3.176, 7.521, 22.272], ["Co", -0.079, 1.872, 22.266], ["Si", 1.004, 7.514, 23.057], ["Si", 4.261, 1.867, 23.055], ["Si", 4.252, 5.631, 23.051], ["Si", 1.006, -0.002, 23.055], ["Si", 1.004, 3.747, 23.058], ["H", 3.444, 3.53, 16.609], ["H", 3.446, 7.739, 16.608], ["H", -1.179, 4.009, 17.589], ["H", 4.279, 5.633, 16.855], ["H", -1.177, 7.256, 17.589]]}, "run_times": ["r²SCAN relaxation of a bulk crystal, in our DFT code (3 atoms): 5 s on 8 vCPUs (AMD EPYC).", "r²SCAN relaxation of the bulk crystals on their common plane lattice, in our DFT code (3 atoms): 11 s on 8 vCPUs (AMD EPYC).", "search for the stack's forms with the learned potentials PET-MAD-XS and PET-MAD, 4 runs (125 atoms): 1,644 to 5,283 s each on 16 vCPUs (AMD EPYC, Intel Xeon).", "r²SCAN relaxation of the stack, in our DFT code, 12 runs (122 to 125 atoms): 129 to 978 s each on 16 vCPUs (AMD EPYC, Intel Xeon).", "r²SCAN single point of a strained bulk crystal, in our DFT code (3 atoms): 13 s on 8 vCPUs (AMD EPYC).", "r²SCAN single point, in our DFT code, 3 runs (122 to 125 atoms): 505 to 1,420 s each on 32 vCPUs (AMD EPYC, AMD EPYC 9755).", "search for the weakest cut with the learned potentials PET-MAD-XS and PET-MAD, 2 runs (122 atoms): 454 to 555 s each on 16 vCPUs (AMD EPYC).", "r²SCAN relaxation of one of the parted halves, in our DFT code, 12 runs (60 to 62 atoms): 51 to 240 s each on 16 vCPUs (AMD EPYC, Intel Xeon).", "r²SCAN single point, in our DFT code, 2 runs (60 to 62 atoms): 371 to 1,378 s each on 16 vCPUs (AMD EPYC, Intel Xeon).", "PBEsol relaxation of a bulk crystal, in our DFT code (3 atoms): 8 s on 8 vCPUs (AMD EPYC).", "PBEsol single point, in our DFT code, 2 runs (60 to 62 atoms): 204 to 223 s each on 16 vCPUs (AMD EPYC).", "RPBE relaxation of a bulk crystal, in our DFT code (3 atoms): 11 s on 8 vCPUs (AMD EPYC).", "RPBE single point, in our DFT code, 2 runs (60 to 62 atoms): 424 to 661 s each on 16 vCPUs (AMD EPYC, Intel Xeon).", "PBEsol single point, in our DFT code (122 atoms): 299 s on 32 vCPUs (AMD EPYC).", "RPBE single point, in our DFT code (122 atoms): 1,024 s on 32 vCPUs (Intel Xeon).", "r²SCAN transmission in our DFT code, 3 runs (212 to 215 atoms): 593 to 1,063 s each on 32 vCPUs (AMD EPYC).", "PBEsol transmission in our DFT code (212 atoms): 827 s on 32 vCPUs (AMD EPYC).", "LAK transmission in our DFT code (212 atoms): 764 s on 32 vCPUs (AMD EPYC)."]}